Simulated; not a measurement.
{"formula": "AgBiCr4O14", "space_group": "I4", "property": "Seebeck coefficient against doping and temperature", "of": {"carriers": "electrons"}, "method": {"name": "Boltzmann equation at a constant relaxation time, on HSE06's bands with spin–orbit coupling, as our own script fitted them to its levels and r²SCAN's", "program": "The DFT code and BoltzTraP2 26.3.1"}, "notes": ["BoltzTraP2 interpolated the bands from 28 k-points that symmetry leaves distinct, and misses further points near the edges by about 3 meV.", "Each mass is that of one parabolic band with as many electrons and the same conductivity or Seebeck coefficient.", "The values without an axis are for grains of all orientations side by side.", "While one sign of carrier conducts, the coefficient depends on how the relaxation time changes with energy, and not on its length. The second set of values has scattering in proportion to the density of states, which in doped crystals missed measurements by more, nearly always falling short, and sometimes had the wrong sign.", "Doping only moves the Fermi level in the static crystal's bands, which is crude at 10²¹ per cm³. Phonon drag and polarons are left out, and whether the crystal can be so doped or so heated isn't calculated.", "The remaining notes are on the crystal's structure and ground state.", "With spin–orbit coupling a gap in r²SCAN is usually too narrow, so it needn't be nearer the real one than the gap without."], "caution": "Some of these results are doubtful; see the notes after them.", "values": {"net_doping_per_cm3": [1e+18, 1e+19, 1e+20, 1e+21], "seebeck_coefficient_microvolt_per_K": {"300 K": [-732, -533, -335, -134], "600 K": [-781, -582, -384, -185], "900 K": [-817, -619, -421, -223]}, "seebeck_coefficient_with_scattering_by_density_of_states_microvolt_per_K": {"300 K": [-714, -516, -319, -128], "600 K": [-766, -567, -369, -169], "900 K": [-801, -603, -405, -206]}, "seebeck_coefficient_by_axis_microvolt_per_K": {"a": {"300 K": [-731, -532, -334, -132], "600 K": [-777, -578, -380, -180], "900 K": [-813, -615, -416, -218]}, "c": {"300 K": [-741, -542, -344, -148], "600 K": [-806, -608, -410, -214], "900 K": [-842, -644, -445, -248]}}, "conductivity_over_relaxation_time_1e18_per_ohm_m_s": {"300 K": [0.0029, 0.029, 0.28, 2.5], "600 K": [0.002, 0.02, 0.19, 1.8], "900 K": [0.0015, 0.015, 0.14, 1.3]}, "conductivity_over_relaxation_time_by_axis_1e18_per_ohm_m_s": {"a": {"300 K": [0.0038, 0.038, 0.37, 3.3], "600 K": [0.0026, 0.025, 0.25, 2.3], "900 K": [0.0018, 0.018, 0.18, 1.7]}, "c": {"300 K": [0.001, 0.01, 0.1, 0.92], "600 K": [0.00081, 0.0081, 0.08, 0.76], "900 K": [0.00068, 0.0067, 0.067, 0.65]}}, "fermi_level_above_the_conduction_band_bottom_eV": {"300 K": [-0.17, -0.11, -0.05, 0.02], "600 K": [-0.39, -0.27, -0.15, -0.02], "900 K": [-0.62, -0.44, -0.26, -0.07]}, "conductivity_mass_in_electron_masses": {"300 K": [9.9, 9.9, 10, 11], "600 K": [14, 14, 14, 16], "900 K": [19, 19, 20, 21]}, "seebeck_mass_in_electron_masses": {"300 K": [6.3, 6.3, 6.2, 5.2], "600 K": [4.6, 4.6, 4.6, 4.2], "900 K": [4.1, 4.1, 4.1, 3.9]}, "highest_power_factor_over_relaxation_time_1e10_W_per_m_K2_s": {"300 K": 5.1, "600 K": 6.0, "900 K": 6.6}, "doping_at_that_power_factor_per_cm3": {"300 K": 5e+20, "600 K": 9e+20, "900 K": 1e+21}, "seebeck_coefficient_at_that_power_factor_microvolt_per_K": {"300 K": -191, "600 K": -191, "900 K": -223}, "gap_of_these_bands_eV": 2.99}, "structure": {"cell": {"a": 8.537, "c": 8.056}, "sites": [["Ag", "2a", 0, 0, -0.0075], ["Bi", "2a", 0, 0, 0.4107], ["Cr", "8c", 0.1205, 0.3379, 0.7104], ["O", "4b", 0, 0.5, 0.1861], ["O", "8c", 0.0724, 0.246, 0.8743], ["O", "8c", 0.0991, 0.2256, 0.5491], ["O", "8c", 0.1031, 0.8015, 0.2227]], "relaxed_in": "r²SCAN", "starting_structure": "a measured one from the Crystallography Open Database"}, "ground_state": {"method": "r²SCAN", "program": "dft", "energy_above_hull_meV_per_atom": 0, "magnetic_order": "none"}, "notes_on_the_results": {"notes": ["The electrons are so heavy that they may hop rather than move in bands, which the calculation assumes.", "The bands are r²SCAN's, corrected by a fit to HSE06's own levels at 29 k-points. Near the edges the fit misses a point that is left out of it by about 5 meV, on average.", "The bands have a gap of 2.99 eV, against a gap of 1.90 eV in r²SCAN with spin–orbit coupling.", "Within 0.3 eV of their bottom, the conduction bands have minima at a point near k = (0, 0, 0.5) (2 valleys, with one spin), at the zone-boundary point k = (1, 0, 0) (one valley, with one spin, 0.03 eV higher), at Γ (one valley, with one spin, 0.15 eV higher), at a point near k = (0, 0, 0.23) (2 valleys, with one spin, 0.20 eV higher) and further off at other points. Here k is in the reciprocal axes of the conventional cell. Valleys with a barrier of under 15 meV between them count as one. Where the coupling parts the spins, a valley that is named for a point may lie beside it.", "The highest power factor is sought among the dopings of 10¹⁷ to 10²¹ per cm³ that give the coefficient the carriers' own sign, and leave the Fermi level within 0.5 eV of the gap. At 900 K it is still rising at one of those limits.", "The remaining notes are on the crystal's structure and ground state.", "Without spin–orbit coupling, a wide gap in r²SCAN of an oxide of Bi is typically within about 10% of the measured edge of absorption."], "on_the_method": {"known_error": "In our only tests with gaps over 1 eV in r²SCAN, on three oxides and TiCoSb, whose gaps reach 2.2 eV, it fell short of all 14 measured coefficients, typically by a third."}}, "run_times": {"this_property": ["r²SCAN+SOC single point with band energies, 4 runs (20 atoms, 32 k-points): from 21 s (bands at 7 k-points) to 56 s (bands at 44 k-points) on 16 vCPUs (AMD EPYC), summing to 2.3 min.", "Gaussian-process model of a hybrid's correction to the bands, 3 runs: 1 s each on 4 vCPUs, summing to 3 s.", "HSE06+SOC single point with band energies, 3 runs (20 atoms, 16 k-points, light settings): from 2.4 min (bands at 6 k-points) to 3.9 min (bands at 9 k-points) on 32 vCPUs (AMD EPYC), summing to 9.4 min.", "BoltzTraP2, band interpolation and Boltzmann transport (20 atoms, 40 bands, 28 irreducible k-points): 8 s on 4 vCPUs (AMD EPYC).", "BoltzTraP2, band interpolation and search for valleys (20 atoms, 40 bands, 28 irreducible k-points): 2 s on 4 vCPUs (AMD EPYC).", "Together these used 5.7 vCPU-hours."]}}